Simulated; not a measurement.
{"formula": "Hg2Zn2O2(SO4)2·H2O", "space_group": "Pbcm", "property": "effective masses", "method": {"name": "r²SCAN without spin–orbit coupling or phonons, as the bare bands' conductivity masses, averaged over each edge's carriers at 300 K", "program": "The DFT code and BoltzTraP2 26.3.1", "known_error": "We have no test on bands as narrow as its holes', whose masses depend strongly on the functional, and whose real carriers often hop as small polarons, while in our tests the electrons' masses of 12 semiconductors were 8% off HSE06's."}, "notes": ["A carrier's mass is the harmonic mean over directions.", "The distance to the next band is the least at one k-point, among the states within 0.1 eV of the edge.", "Spin–orbit coupling on its heavy atoms can change the masses markedly.", "Coordinates of k are in the reciprocal axes of the conventional cell.", "The remaining notes are on the crystal's structure and ground state.", "The gap in r²SCAN is typically 20 to 30% too narrow, by our tests."], "structure": {"cell": {"a": 6.143, "b": 11.23, "c": 12.975}, "sites": [["Hg", "4d", 0.0273, 0.1719, 0.25], ["Hg", "4d", 0.2953, 0.9215, 0.25], ["Zn", "8e", 0.4767, 0.6682, 0.1259], ["H", "8e", 0.1897, 0.6912, 0.5297], ["S", "8e", 0.2337, 0.089, 0.5769], ["O", "4c", 0.7076, 0.25, 0], ["O", "4d", 0.2811, 0.7363, 0.25], ["O", "4d", 0.3352, 0.1037, 0.25], ["O", "8e", 0.0116, 0.1313, 0.5982], ["O", "8e", 0.2532, 0.5348, 0.1155], ["O", "8e", 0.2825, 0.0944, 0.0345], ["O", "8e", 0.3914, 0.164, 0.6349]], "relaxed_in": "r²SCAN", "starting_structure": "a measured one from the Crystallography Open Database"}, "values": {"electron_mass_mₑ": 0.52, "electron_masses_by_direction_mₑ": {"along b": 0.43, "along a": 0.44, "along c": 0.84}, "electron_density_of_states_mass_mₑ": 0.53, "effective_density_of_conduction_states_at_300_K_per_cm3": 9.7e+18, "conduction_bottom_at": "Γ", "distance_to_the_next_conduction_band_eV": 0.28, "hole_mass_mₑ": 6.6, "hole_masses_by_direction_mₑ": {"along a": 4.9, "along c": 6.6, "along b": 10}, "hole_density_of_states_mass_mₑ": 7.5, "effective_density_of_valence_states_at_300_K_per_cm3": 5.2e+20, "valence_top_at": "zone-boundary point k = (0.5, 0, 0)", "distance_to_the_next_valence_band_eV": 0.0}, "ground_state": {"method": "r²SCAN", "program": "dft", "energy_above_hull_meV_per_atom": 0, "magnetic_order": "none"}, "run_times": {"this_property": ["r²SCAN single point with band energies, 6 runs (76 atoms, 12 k-points): from 26 s (bands at 18 k-points) to 5.2 min (bands at 320 k-points) on 16 vCPUs (AMD EPYC), summing to 17 min.", "BoltzTraP2, band interpolation and Boltzmann transport (76 atoms, 20 bands, 401 irreducible k-points): 9 s on 4 vCPUs (AMD EPYC).", "Together these used 4.4 vCPU-hours."]}}